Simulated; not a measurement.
{"formula": "AsSeI", "space_group": "P2_1/c", "property": "relaxed structure and ground state", "method": {"name": "vdW-DF3-opt2", "program": "VASP 6.6.1", "in_general": "The crystal is relaxed with density functional theory in VASP, a plane-wave PAW code, using vdW-DF3-opt2, a nonlocal van der Waals functional, with spin. DFT starts from a learned potential's guess (PET-MAD or PET-OMat) where that lies near the starting structure, and from the starting structure too where the guess goes far. A few collinear magnetic orders are tried wherever a moment survives, and the relaxation keeps the starting symmetry unless such an order lowers it. All this is at 0 K, for perfectly ordered crystals, without zero-point energy, spin–orbit coupling or a Hubbard U. VASP gives the energies, forces and stresses, and our own optimiser moves the atoms and the cell, with the stress corrected for the finite cutoff.", "caveats": ["Spin–orbit coupling, which is left out, may narrow this gap. In our tests on 207 iodides, pooled over methods from PBE and r²SCAN to hybrids and G₀W₀, it took 0.2 eV off the gap in the median, and up to 0.5."]}, "structure": {"cell": {"a": 8.734, "b": 3.914, "c": 13.084, "beta": 129.77}, "sites": [["As", "4e", 0.2276, 0.012, 0.3621], ["Se", "4e", 0.0949, 0.5058, 0.1866], ["I", "4e", 0.3581, -0.0029, 0.0788]], "relaxed_in": "vdW-DF3-opt2", "starting_structure": "a measured one from the Crystallography Open Database", "before_relaxation": {"space_group": "P2_1/c", "cell": {"a": 8.839, "b": 4.189, "c": 12.729, "beta": 129.99}, "sites": [["As", "4e", 0.2187, 0.1378, 0.3608], ["Se", "4e", 0.0844, 0.5389, 0.1814], ["I", "4e", 0.3577, 0.0106, 0.0819]]}}, "values": {"volume_Å3_per_atom": 28.65, "density_g_per_cm3": 5.43, "formation_energy_eV_per_atom": -0.171, "band_gap_eV": 0.96, "least_direct_gap_eV": 0.99, "magnetic_order": "none"}, "measured": ["Measured at an unlisted temperature: a = 8.839 Å, b = 4.189 Å, c = 12.729 Å and β = 129.99° (Doklady Akademii Nauk SSSR 251, 1396, 1980; COD 1530126). The relaxed volume is 4.8% smaller. In the measured cell, the relaxed fractional coordinates put the farthest atom 0.53 Å from its measured place. One As atom's nearest I in the measured crystal lies at 2.67 Å, and in the relaxed one those two lie 2.98 Å apart. One As atom's 2 nearest Se in the measured crystal lie at a mean of 2.42 Å, and in the relaxed one the same atoms lie at a mean of 2.55 Å. Either the calculation or the measurement may be at fault, since published coordinates are often much less sure than the cell."], "notes_on_the_results": {"notes": ["Relaxed AsSeI: space group P2_1/c, 12 atoms in the primitive cell, 28.65 Å³ per atom, 5.43 g/cm³", "Neighbours: As has 3 Se (1 at 2.46, 1 at 2.64 and 1 at 2.67 Å) and 2 I at 2.98 and 3.03 Å [AsSe₃I₂ square pyramid]. Se has 3 As (1 at 2.46, 1 at 2.64 and 1 at 2.67 Å). I has 2 As at 2.98 and 3.03 Å (81° apart).", "The strongest bonds, judged by their lengths, form chains, and the shortest contact between those is Se–I at 3.67 Å.", "DFT ends in this structure from a learned potential's guess, which lay near the starting structure.", "Formation energy: −0.171 eV per atom, from grey As (space group R-3m), trigonal Se (space group P3_121) and solid I₂ (space group Cmce).", "Magnetism: no moments survive from a start with parallel spins.", "Band gap (vdW-DF3-opt2): 0.96 eV, indirect, from a point near k = (0.41, 0, 0) to a point near k = (0.41, 0, −0.84). At their nearest, the two edges' k-points lie 0.09 Å⁻¹ apart. The least direct gap is 0.99 eV, at the zone-boundary point k = (0.5, 0, 0). Spin–orbit coupling, which is left out, may narrow this gap. In our tests on 207 iodides, pooled over methods from PBE and r²SCAN to hybrids and G₀W₀, it took 0.2 eV off the gap in the median, and up to 0.5. Here k is in the reciprocal axes of the conventional cell."]}, "run_times": {"this_calculation": ["VASP, vdW-DF3-opt2 single point (12 atoms, 12 k-points, spin-polarised, light settings): 70 s on 16 vCPUs (Intel Xeon).", "The learned potential PET-OMat, finite-difference Hessian to precondition DFT's relaxation, 3 runs (12 atoms): 13 to 15 s each on 4 vCPUs (AMD EPYC), summing to 41 s.", "VASP, vdW-DF3-opt2 relaxation, 3 runs (12 atoms): from 5.9 min (72 k-points, 6 steps) to 6.5 min (12 k-points, 10 steps) on 16 vCPUs, summing to 19 min.", "VASP, vdW-DF3-opt2 single point with band energies (12 atoms, 30 k-points, bands at 160 k-points): 1.8 min on 16 vCPUs (AMD EPYC).", "Together these used 5.9 vCPU-hours."]}}